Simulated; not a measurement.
{"formula": "C12H20Ca2CuN6O22", "space_group": "P-1", "property": "relaxed structure and formation energy", "method": {"name": "r²SCAN+rVV10", "program": "dft", "known_error": "On molecular and organic crystals with hydrogen in our tests, none with a Hubbard U, it put 14 formation energies 0.1 eV per atom below their measured enthalpies, and made volumes 5% too small, on average. Its competing phases and elements may have used any of our builds. Put on one zero, their energies agreed within 0.13 meV per atom in nine of ten, but about one magnetic run in fifty ended in another state."}, "notes": ["The hull is built from a list of measured and predicted phases of these elements, in the same method. Most of those were relaxed by a learned potential and then loosely by DFT, which in a few left the potential's cell as it was.", "In our tests the cohesive energies of 22 transition metals missed by 0.4 eV per atom on average, and a compound carries its elements' errors in proportion.", "The formation energy leaves out zero-point energy, which matters with so much hydrogen.", "An organic compound can lie far above the hull and still keep, since its bonds change only over high barriers.", "The groups are judged by their atoms' distances, and leave out bonds to metals.", "A label such as C1 counts that element's sites, in the structure's order.", "Our list of phases has no other structure of this formula, so none was compared.", "r²SCAN binds monovalent Cu in oxides too weakly against divalent Cu and the metal, by about 0.1 eV for each Cu atom in our test against measurement. So it makes Cu₂O unstable against CuO and Cu, though the real one is stable.", "Without a U, the gap in r²SCAN+rVV10 of a compound with moments on an open d shell can be several times too narrow.", "r²SCAN+rVV10 can choose the wrong magnetic order, or give one to a crystal that really has none."], "caution": "Some of these results are doubtful; see the notes after them.", "values": {"formation_energy_eV_per_atom": -0.889, "energy_above_hull_meV_per_atom": 253, "cohesive_energy_eV_per_atom": 4.69, "band_gap_eV": 1.88, "gap_is_direct": false, "least_direct_gap_eV": 1.94, "density_g_per_cm3": 2.1, "volume_Å3_per_atom": 9.35, "magnetic_order": "ferromagnetic", "kind_of_order_is_decided_in_this_method": false, "net_moment_μB_per_formula_unit": 1.0, "covalent_groups_of_non_metals_per_formula_unit": {"C6H2N2O4": 2, "H2O": 8, "NO3": 2}, "dimensions_of_bonding": 1, "is_polar": false, "nearest_neighbours_Å": {"O–H": 0.97, "C–H": 1.08, "C–O": 1.23, "O–N": 1.24, "C–N": 1.32, "Cu–O": 1.96, "Ca–O": 2.3}, "neighbours": {"Ca": "8 O at 2.30 to 2.55 Å", "Cu": "4 O (2 at 1.96 and 2 at 2.52 Å) and 2 N at 1.98 Å", "C1 and C5": "2 O at 1.23 to 1.29 Å (124 to 126° apart) and 1 C at 1.49 to 1.51 Å", "C2 and C4": "1 N at 1.34 Å and 2 C at 1.39 to 1.51 Å", "C3 and C6": "1 H at 1.08 Å, 1 N at 1.32 to 1.33 Å and 1 C at 1.40 Å (N–C–C 120 to 122°)", "O1, O5 and O11": "2 H at 0.97 to 0.99 Å (105 to 112° apart) and 1 Ca at 2.35 to 2.41 Å", "O2": "1 C at 1.29 Å and 1 Cu at 1.96 Å (C–O–Cu 114°)", "O3": "1 C at 1.25 Å and 1 Ca at 2.52 Å", "O4": "1 C at 1.23 Å", "O6": "2 H at 0.98 Å (105° apart) and 1 Cu at 2.52 Å", "O7 and O8": "1 N at 1.25 to 1.27 Å and 1 Ca at 2.51 to 2.55 Å", "O9": "1 C at 1.25 Å and 2 Ca at 2.30 and 2.55 Å", "O10": "1 N at 1.24 Å", "N1": "2 C at 1.32 and 1.34 Å (119° apart) and 1 Cu at 1.98 Å", "N2": "2 C at 1.33 and 1.34 Å (118° apart)", "N3": "3 O (1 at 1.24, 1 at 1.25 and 1 at 1.27 Å)", "H1, H3, H5, H8, H9 and H10": "1 O at 0.97 to 0.99 Å, facing 1 O at 1.76 to 1.97 Å (O–H···O 157 to 173°)", "H2": "1 O at 0.98 Å, facing 1 O at 1.73 Å (O–H···O 151°)", "H4 and H7": "1 C at 1.08 Å", "H6": "1 O at 0.98 Å, facing 1 N at 1.88 Å (O–H···N 173°)"}, "shortest_distances_of_other_pairs_Å": {"Cu–C": 2.76, "Ca–Ca": 3.92}, "lowest_mixture_of_other_formulas": [{"formula": "NH4HCO3", "space_group": "Pccn", "share_of_atoms": 0.556, "formation_energy_eV_per_atom": -0.965, "structure_is_from": "the Materials Project"}, {"formula": "CaCO3", "space_group": "Pnma", "share_of_atoms": 0.159, "formation_energy_eV_per_atom": -2.484, "structure_is_from": "the Materials Project"}, {"formula": "C3H3O3N3", "space_group": "C2/c", "share_of_atoms": 0.159, "formation_energy_eV_per_atom": -0.711, "structure_is_from": "the Materials Project"}, {"formula": "CO2", "space_group": "Pa-3", "share_of_atoms": 0.071, "formation_energy_eV_per_atom": -1.384, "structure_is_from": "the Materials Project"}, {"formula": "C", "share_of_atoms": 0.04}, {"formula": "Cu", "share_of_atoms": 0.016}], "energy_above_that_mixture_meV_per_atom": 253}, "structure": {"cell": {"a": 7.348, "b": 8.453, "c": 9.927, "alpha": 94.49, "beta": 104.45, "gamma": 96.96}, "sites": [["Ca", "2i", 0.2999, 0.3245, 0.4998], ["Cu", "1a", 0, 0, 0], ["C", "2i", 0.1082, 0.8538, 0.2403], ["C", "2i", 0.1646, 0.7558, 0.1298], ["C", "2i", 0.206, 0.744, 0.9076], ["C", "2i", 0.2328, 0.611, 0.1481], ["C", "2i", 0.2496, 0.5275, 0.2789], ["C", "2i", 0.2771, 0.5992, 0.9278], ["O", "2i", 0.0005, 0.165, 0.4252], ["O", "2i", 0.0227, 0.972, 0.1978], ["O", "2i", 0.1123, 0.4278, 0.2841], ["O", "2i", 0.1489, 0.819, 0.3611], ["O", "2i", 0.2106, 0.5533, 0.6006], ["O", "2i", 0.3015, 0.1982, 0.0686], ["O", "2i", 0.2946, 0.2618, 0.7458], ["O", "2i", 0.3955, 0.0874, 0.6222], ["O", "2i", 0.4068, 0.5513, 0.369], ["O", "2i", 0.4263, 0.0673, 0.8439], ["O", "2i", 0.4655, 0.2006, 0.3489], ["N", "2i", 0.1461, 0.8178, 0.0074], ["N", "2i", 0.2848, 0.5313, 0.0447], ["N", "2i", 0.3717, 0.1386, 0.7395], ["H", "2i", -0.0098, 0.0767, 0.353], ["H", "2i", 0.0688, 0.8663, 0.5064], ["H", "2i", 0.0958, 0.5799, 0.6223], ["H", "2i", 0.1935, 0.797, 0.8107], ["H", "2i", 0.2948, 0.653, 0.6052], ["H", "2i", 0.2958, 0.3113, 0.0529], ["H", "2i", 0.3215, 0.5356, 0.8453], ["H", "2i", 0.3559, 0.1548, -0.0043], ["H", "2i", 0.4134, 0.1937, 0.2466], ["H", "2i", 0.5088, 0.0969, 0.3656]], "relaxed_in": "r²SCAN+rVV10", "before_relaxation": {"source": "a measured one from the Crystallography Open Database", "space_group": "P-1", "cell": {"a": 7.707, "b": 8.542, "c": 10.083, "alpha": 94.55, "beta": 105.33, "gamma": 95.43}, "sites": [["Ca", "2i", 0.3085, 0.3298, 0.5055], ["Cu", "1a", 0, 0, 0], ["C", "2i", 0.0989, 0.8519, 0.2386], ["C", "2i", 0.1606, 0.7554, 0.132], ["C", "2i", 0.2001, 0.7414, 0.9131], ["C", "2i", 0.233, 0.6129, 0.1524], ["C", "2i", 0.2536, 0.5308, 0.2826], ["C", "2i", 0.2727, 0.5992, 0.9359], ["O", "2i", 0.0197, 0.1733, 0.4325], ["O", "2i", 0.0207, 0.972, 0.1949], ["O", "2i", 0.1265, 0.4335, 0.2875], ["O", "2i", 0.1279, 0.8132, 0.3558], ["O", "2i", 0.2063, 0.5541, 0.6037], ["O", "2i", 0.2898, 0.1907, 0.065], ["O", "2i", 0.3098, 0.2667, 0.7503], ["O", "2i", 0.3986, 0.0917, 0.6267], ["O", "2i", 0.4017, 0.5563, 0.3735], ["O", "2i", 0.4255, 0.0663, 0.8436], ["O", "2i", 0.4369, 0.1892, 0.3508], ["N", "2i", 0.1416, 0.8161, 0.0099], ["N", "2i", 0.2852, 0.5341, 0.052], ["N", "2i", 0.3776, 0.1412, 0.7426], ["H", "2i", 0.01, 0.1022, 0.3661], ["H", "2i", 0.0286, 0.8394, 0.5018], ["H", "2i", 0.1065, 0.5408, 0.6246], ["H", "2i", 0.1928, 0.7836, 0.8298], ["H", "2i", 0.2539, 0.6375, 0.5802], ["H", "2i", 0.2866, 0.2884, 0.0553], ["H", "2i", 0.3136, 0.5485, 0.8669], ["H", "2i", 0.3179, 0.1381, 0.0003], ["H", "2i", 0.3945, 0.1843, 0.2635], ["H", "2i", 0.4573, 0.0933, 0.3446]]}}, "measured": ["Measured at an unlisted temperature: a = 7.707 Å, b = 8.542 Å, c = 10.083 Å, α = 94.55°, β = 105.33° and γ = 95.43° (Zhang et al., CrystEngComm, 2015; COD 7219875). The relaxed volume is 7.0% smaller. In the measured cell, the relaxed fractional coordinates put every atom but H within 0.24 Å of its measured place, and every H within 0.40 Å. A measured place of H is often rough, above all where it was found with X-rays, which hardly see H and put it too near the atom that it is bonded to."], "notes_on_the_results": {"notes": ["DFT reaches this structure both by itself and after a learned potential has taken the relaxation's first steps. No distortion of lower symmetry was looked for, except any that an order of spins or orbitals brings, so the crystal may be unstable against one.", "Its volume ends 7% smaller than in the measured structure from which it began. The calculation leaves out thermal and zero-point expansion.", "Through its 8 O, Ca shares edges with 1 Ca and 1 N. Through its 4 O, Cu shares no corner. Through its 3 O, N3 shares an edge with 1 Ca. That count leaves out C.", "The strongest bonds, judged by their lengths, form chains, and the shortest contact between those is O–H at 1.73 Å. Between atoms other than H it is O–O at 2.62 Å.", "The formation energy is relative to fcc Ca, fcc Cu, graphite, O₂ molecules, N₂ molecules and H₂ molecules.", "The magnetic order is undecided, since the lowest states are too close to rank with confidence. The spins lie 7.3 Å or more apart and hardly couple, so they would be paramagnetic at all but the lowest temperatures.", "The band gap runs from the top of the valence bands at the zone-boundary point k = (0.5, −0.5, 0) in the majority spin to the bottom of the conduction bands at the zone-boundary point k = (0.5, 0, −0.5) in the other. The least direct gap within one spin lies at the zone-boundary point k = (0, 0.5, −0.5). Here k is in the reciprocal axes of the conventional cell."]}, "run_times": {"relaxation_and_ground_state": ["The learned potential PET-MAD, first guess at the structure, which DFT may not use (63 atoms): 50 s on 4 vCPUs (AMD EPYC).", "r²SCAN+rVV10 single point, 17 runs: from 8 s (63 atoms, 18 k-points, light settings) to 38 s (126 atoms, 16 k-points, spin-polarised, light settings) on 16 vCPUs, summing to 5.8 min.", "r²SCAN+rVV10 relaxation, 5 runs (spin-polarised): from 38 s (63 atoms, 12 k-points, 11 steps) to 1.8 min (63 atoms, 18 k-points, 18 steps) on 16 vCPUs (AMD EPYC), summing to 6.1 min.", "r²SCAN+rVV10 single point with band energies, 2 runs (63 atoms, 72 k-points, spin-polarised): 85 s (bands at 67 k-points) and 1.7 min (bands at 82 k-points) on 16 vCPUs (AMD EPYC).", "Together these used 4.1 vCPU-hours."]}}